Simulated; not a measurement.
{"formula": "C10H13NO4", "space_group": "P-1", "property": "relaxed structure and formation energy", "method": {"name": "r²SCAN+rVV10", "program": "dft", "known_error": "On molecular and organic crystals with hydrogen in our tests, none with a Hubbard U, it put 14 formation energies 0.1 eV per atom below their measured enthalpies, and made volumes 5% too small, on average. Its competing phases and elements may have used any of our builds. Put on one zero, their energies agreed within 0.13 meV per atom in nine of ten, but about one magnetic run in fifty ended in another state."}, "notes": ["The hull is built from a list of measured and predicted phases of these elements, in the same method. Most of those were relaxed by a learned potential and then loosely by DFT, which in a few left the potential's cell as it was.", "The formation energy leaves out zero-point energy, which matters with so much hydrogen, and in our tests those of compounds rich in N–H bonds lay 0.06 to 0.19 eV per atom below their measured enthalpies.", "The cohesive energy is relative to free atoms, and not to free molecules.", "An organic compound can lie far above the hull and still keep, since its bonds change only over high barriers.", "The groups are judged by their atoms' distances, and leave out bonds to metals.", "A label such as C1 counts that element's sites, in the structure's order.", "The formation energy is relative to graphite, H₂ molecules, O₂ molecules and N₂ molecules.", "Our list of phases has no other structure of this formula, so none was compared.", "In a crystal of molecules, the gap in r²SCAN+rVV10 was typically 35 to 45% narrower than by G₀W₀ in our tests."], "values": {"formation_energy_eV_per_atom": -0.347, "energy_above_hull_meV_per_atom": 187, "cohesive_energy_eV_per_atom": 4.76, "band_gap_eV": 2.45, "gap_is_direct": false, "least_direct_gap_eV": 2.48, "density_g_per_cm3": 1.46, "volume_Å3_per_atom": 8.61, "magnetic_order": "none", "covalent_groups_of_non_metals_per_formula_unit": {"C10H13NO4": 1}, "dimensions_of_bonding": 0, "is_polar": false, "nearest_neighbours_Å": {"H–N": 1.03, "C–H": 1.08, "C–O": 1.21, "C–N": 1.33, "C–C": 1.35}, "neighbours": {"C1": "1 O at 1.24 Å, 1 N at 1.33 Å (O–C–N 122°) and 1 C at 1.49 Å", "C2 and C4": "3 C at 1.35 to 1.49 Å", "C3, C6 and C10": "3 H at 1.08 to 1.09 Å and 1 C at 1.48 to 1.54 Å", "C5": "2 O at 1.21 and 1.33 Å (125° apart) and 1 C at 1.49 Å", "C7": "3 H at 1.09 Å and 1 O at 1.45 Å", "C8": "1 N at 1.46 Å and 3 C (1 at 1.52, 1 at 1.53 and 1 at 1.54 Å)", "C9": "1 O at 1.22 Å and 2 C at 1.47 and 1.52 Å", "H1, H2, H4, H5, H6, H7, H8, H9, H10, H11, H12 and H13": "1 C at 1.08 to 1.09 Å", "H3": "1 N at 1.03 Å, facing 1 O at 1.84 Å (N–H···O 175°)", "O1, O3 and O4": "1 C at 1.21 to 1.24 Å", "O2": "2 C at 1.33 and 1.45 Å (116° apart)", "N": "1 H at 1.03 Å and 2 C at 1.33 and 1.46 Å (C–N–C 127°)"}, "lowest_mixture_of_other_formulas": [{"formula": "C", "share_of_atoms": 0.339}, {"formula": "H2O", "space_group": "R-3", "share_of_atoms": 0.321, "formation_energy_eV_per_atom": -1.067, "structure_is_from": "the Materials Project"}, {"formula": "NH3·H2O", "space_group": "Pbca", "share_of_atoms": 0.25, "formation_energy_eV_per_atom": -0.675}, {"formula": "CH4", "space_group": "I-43m", "share_of_atoms": 0.089, "formation_energy_eV_per_atom": -0.258, "structure_is_from": "the Materials Project"}], "energy_above_that_mixture_meV_per_atom": 187}, "structure": {"cell": {"a": 5.78, "b": 6.262, "c": 13.714, "alpha": 86.83, "beta": 80.03, "gamma": 80.54}, "sites": [["C", "2i", -0.0115, 0.0604, 0.1467], ["C", "2i", -0.0062, 0.1023, 0.2525], ["C", "2i", 0.2156, 0.7521, 0.6969], ["C", "2i", 0.1846, 0.0123, 0.2939], ["C", "2i", 0.2116, 0.0569, 0.3969], ["C", "2i", 0.2413, 0.5502, 0.1798], ["C", "2i", 0.2376, 0.3245, 0.5072], ["C", "2i", 0.3343, 0.7641, 0.1468], ["C", "2i", 0.3795, 0.8589, 0.2401], ["C", "2i", 0.4376, 0.274, 0.9291], ["H", "2i", 0.0868, 0.5786, 0.2384], ["H", "2i", 0.083, 0.3, 0.562], ["H", "2i", 0.1469, 0.8771, 0.0293], ["H", "2i", 0.2177, 0.7494, 0.6177], ["H", "2i", 0.1876, 0.4838, 0.1167], ["H", "2i", 0.2244, 0.5874, 0.7286], ["H", "2i", 0.2558, 0.4948, 0.4992], ["H", "2i", 0.3755, 0.809, 0.7103], ["H", "2i", 0.3115, 0.4052, 0.9037], ["H", "2i", 0.3802, 0.4343, 0.2065], ["H", "2i", 0.3967, 0.2264, 0.5269], ["H", "2i", 0.3569, 0.1271, 0.9411], ["H", "2i", 0.4804, 0.3174, 0.999], ["O", "2i", 0.1628, 0.8278, 0.897], ["O", "2i", 0.2018, 0.2669, 0.4105], ["O", "2i", 0.244, 0.915, 0.459], ["O", "2i", 0.4341, 0.2003, 0.7289], ["N", "2i", 0.154, 0.9071, 0.1018]], "relaxed_in": "r²SCAN+rVV10", "before_relaxation": {"source": "a measured one from the Crystallography Open Database", "space_group": "P-1", "cell": {"a": 6.075, "b": 6.448, "c": 13.914, "alpha": 87.12, "beta": 82.26, "gamma": 79.81}, "sites": [["C", "2i", 0.0024, 0.0617, 0.1451], ["C", "2i", 0.0087, 0.1017, 0.2502], ["C", "2i", 0.1891, 0.7539, 0.7012], ["C", "2i", 0.19, 0.013, 0.2927], ["C", "2i", 0.2173, 0.0528, 0.3957], ["C", "2i", 0.2445, 0.5646, 0.1786], ["C", "2i", 0.25, 0.311, 0.5054], ["C", "2i", 0.333, 0.7694, 0.1487], ["C", "2i", 0.377, 0.8636, 0.2412], ["C", "2i", 0.451, 0.2714, 0.9218], ["H", "2i", 0.099, 0.6, 0.229], ["H", "2i", 0.117, 0.277, 0.551], ["H", "2i", 0.15, 0.894, 0.04], ["H", "2i", 0.188, 0.747, 0.63], ["H", "2i", 0.195, 0.522, 0.123], ["H", "2i", 0.2, 0.623, 0.731], ["H", "2i", 0.27, 0.479, 0.495], ["H", "2i", 0.33, 0.788, 0.712], ["H", "2i", 0.349, 0.379, 0.8987], ["H", "2i", 0.356, 0.464, 0.206], ["H", "2i", 0.364, 0.236, 0.526], ["H", "2i", 0.396, 0.146, 0.9347], ["H", "2i", 0.487, 0.31, 0.988], ["O", "2i", 0.1435, 0.8326, 0.8989], ["O", "2i", 0.2228, 0.2539, 0.408], ["O", "2i", 0.2355, 0.9158, 0.4568], ["O", "2i", 0.4455, 0.1894, 0.7268], ["N", "2i", 0.1626, 0.9142, 0.1023]]}}, "measured": ["Measured at an unlisted temperature: a = 6.075 Å, b = 6.448 Å, c = 13.914 Å, α = 87.12°, β = 82.26° and γ = 79.81° (Journal of Organic Chemistry, 2005; COD 4020231). The relaxed volume is 9.3% smaller. In the measured cell, the relaxed fractional coordinates put every atom but H within 0.17 Å of its measured place, and every H within 0.33 Å. A measured place of H is often rough, above all where it was found with X-rays, which hardly see H and put it too near the atom that it is bonded to."], "notes_on_the_results": {"notes": ["DFT reaches this structure both by itself and after a learned potential has taken the relaxation's first steps. No distortion of lower symmetry was looked for, except any that an order of spins or orbitals brings, so the crystal may be unstable against one.", "Its volume ends 9% smaller than in the measured structure from which it began. The calculation leaves out thermal and zero-point expansion.", "The strongest bonds, judged by their lengths, form separate C₁₀H₁₃O₄N groups, and the shortest contact between those is H–O at 1.84 Å. Between atoms other than H it is O–N at 2.87 Å.", "No moments survive from a start with parallel spins.", "The band gap is indirect, from Γ to the zone-boundary point k = (0.5, 0.5, 0.5). The least direct gap lies at the zone-boundary point k = (0.5, 0.5, 0.5). Here k is in the reciprocal axes of the conventional cell."]}, "run_times": {"relaxation_and_ground_state": ["The learned potential PET-MAD, first guess at the structure, which DFT may not use (56 atoms): 32 s on 4 vCPUs (AMD EPYC).", "r²SCAN+rVV10 single point, 2 runs (56 atoms, 24 k-points, spin-polarised): 25 to 29 s each on 16 vCPUs (Intel Xeon).", "r²SCAN+rVV10 relaxation, 5 runs (56 atoms): from 19 s (12 k-points, 12 steps) to 33 s (24 k-points, 16 steps) on 16 vCPUs (Intel Xeon), summing to 2.1 min.", "r²SCAN+rVV10 single point with band energies, 2 runs (56 atoms, 24 k-points): 14 s (bands at 30 k-points) and 25 s (bands at 83 k-points) on 16 vCPUs (Intel Xeon).", "Together these used 61 vCPU-minutes."]}}